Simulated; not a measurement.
{"formula": "Ca8Rh2Pt", "space_group": "Cm", "property": "relaxed structure and formation energy", "method": {"name": "r²SCAN", "program": "our DFT code", "known_error": "On alloys and other crystals with few anions or none in our tests, it missed measured formation enthalpies by 0.05 eV per atom and volumes by 1.5% on average. Its competing phases and elements may have used any of our builds. Put on one zero, their energies agreed within 0.13 meV per atom in nine of ten, but about one magnetic run in fifty ended in another state."}, "notes": ["A learned potential took the relaxation's first steps, and DFT finished it. No distortion of lower symmetry was looked for, except any that an order of spins or orbitals brings, so the crystal may be unstable against one.", "The values with spin–orbit coupling rest on a further run, with no atom moved. All the others leave it out. In our tests on six compounds, our DFT code and VASP differed by 0.01 eV per atom on average in the coupling's effect on the formation energy.", "The hull is built from a list of measured and predicted phases of these elements, in the same method. Most of those were relaxed by a learned potential and then loosely by DFT, which in a few left the potential's cell as it was.", "In our tests the cohesive energies of 22 transition metals missed by 0.4 eV per atom on average, and a compound carries its elements' errors in proportion.", "The states at the Fermi level are averaged over about 0.1 eV.", "A label such as Ca1 counts that element's sites, in the structure's order.", "The formation energy is relative to fcc Ca, fcc Rh and fcc Pt.", "Our list of phases has no other structure of this formula, so none was compared."], "values": {"formation_energy_eV_per_atom": -0.377, "energy_above_hull_meV_per_atom": 74, "cohesive_energy_eV_per_atom": 3.4, "band_gap_eV": 0.0, "states_at_fermi_level_per_eV_per_atom": 0.62, "unenhanced_sommerfeld_coefficient_mJ_per_K2_per_mol_of_atoms": 1.47, "density_g_per_cm3": 3.71, "volume_Å3_per_atom": 29.39, "magnetic_order": "none", "formation_energy_with_spin_orbit_eV_per_atom": -0.365, "band_gap_with_spin_orbit_eV": 0.0, "states_at_fermi_level_with_spin_orbit_per_eV_per_atom": 0.63, "dimensions_of_bonding": 3, "is_polar": true, "nearest_neighbours_Å": {"Ca–Rh": 2.82, "Ca–Pt": 2.97}, "neighbours": {"Ca1 and Ca2": "2 Rh at 2.98 to 3.07 Å, 1 Pt at 3.13 to 3.16 Å and 10 Ca at 3.50 to 4.04 Å", "Ca3": "1 Pt at 2.98 Å, 2 Rh at 3.29 and 3.51 Å and 6 Ca at 3.50 to 3.74 Å", "Ca4": "2 Rh at 2.82 and 2.84 Å, 1 Pt at 3.03 Å and 7 Ca at 3.36 to 3.74 Å", "Ca5": "2 Rh at 2.87 and 2.89 Å, 1 Pt at 2.97 Å and 9 Ca at 3.36 to 3.91 Å", "Rh": "8 Ca at 2.82 to 3.51 Å", "Pt": "8 Ca at 2.97 to 3.16 Å"}, "lowest_mixture_of_other_formulas": [{"formula": "Ca3Rh", "space_group": "Pnma", "share_of_atoms": 0.364, "formation_energy_eV_per_atom": -0.305, "structure_is_by_analogy": true}, {"formula": "Ca5Pt2", "space_group": "C2/c", "share_of_atoms": 0.318, "formation_energy_eV_per_atom": -0.738, "structure_is_from": "the Materials Project"}, {"formula": "Ca5Rh2", "space_group": "C2/c", "share_of_atoms": 0.318, "formation_energy_eV_per_atom": -0.333, "structure_is_from": "Alexandria"}], "energy_above_that_mixture_meV_per_atom": 74}, "structure": {"cell": {"a": 8.582, "b": 12.827, "c": 6.234, "beta": 109.56}, "sites": [["Ca", "2a", 0, 0, 0], ["Ca", "2a", 0.2838, 0, 0.603], ["Ca", "4b", 0.1307, 0.2901, 0.7841], ["Ca", "4b", 0.3469, 0.3665, 0.3778], ["Ca", "4b", 0.4317, 0.1362, 0.1803], ["Rh", "4b", 0.1497, 0.1857, 0.3121], ["Pt", "2a", 0.6334, 0, 0.9901]], "relaxed_in": "r²SCAN", "before_relaxation": {"source": "a calculated one from the Alexandria database", "space_group": "Cm", "cell": {"a": 8.664, "b": 12.905, "c": 6.147, "beta": 109.2}, "sites": [["Ca", "2a", 0, 0, 0], ["Ca", "2a", 0.2808, 0, 0.6075], ["Ca", "4b", 0.131, 0.2866, 0.7912], ["Ca", "4b", 0.3445, 0.3672, 0.3816], ["Ca", "4b", 0.4319, 0.1347, 0.1872], ["Rh", "4b", 0.1462, 0.1857, 0.3105], ["Pt", "2a", 0.6326, 0, 0.9863]]}}, "notes_on_the_results": {"notes": ["No lower state came from starting with parallel or opposed spins."]}, "run_times": {"relaxation_and_ground_state": ["The learned potential PET-MAD, first guess at the structure, which DFT may not use (11 atoms): 23 s on 4 vCPUs (AMD EPYC).", "Our DFT code, r²SCAN single point, 2 runs (11 atoms): 14 s (96 k-points, light settings) and 77 s (30 k-points, spin-polarised) on 4 vCPUs (AMD EPYC).", "Our DFT code, r²SCAN single point, 11 runs (11 atoms): from 18 s to 28 s (both of those: 96 k-points, spin-polarised, light settings) on 16 vCPUs, summing to 3.9 min.", "Our DFT code, r²SCAN relaxation (11 atoms, 135 k-points, 5 steps): 19 s on 16 vCPUs (AMD EPYC).", "Our DFT code, r²SCAN single point with band energies (11 atoms, 150 k-points, bands at 209 k-points): 34 s on 16 vCPUs (AMD EPYC).", "Our DFT code, r²SCAN single point with density of states (11 atoms, 75 k-points, 600-point k-mesh for the density of states): 27 s on 16 vCPUs (AMD EPYC).", "Our DFT code, r²SCAN+SOC single point with density of states (11 atoms, 75 k-points, 600-point k-mesh for the density of states): 94 s on 16 vCPUs (AMD EPYC).", "Together these used 1.9 vCPU-hours."]}}